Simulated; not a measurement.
{"formula": "Fe2RhPt", "space_group": "P4/mmm", "property": "optical response and colour of a metal", "method": {"name": "r²SCAN", "program": "dft", "known_error": "In our tests on 21 metals, its reflectance near 633 nm missed the measured one by 4 percentage points in the median, but by 19 to 28 in copper, TiN and AuAl₂, and in an earlier test by 38 in VN."}, "notes": ["The spectrum is that of independent particles, without local fields or spin–orbit coupling. The free electrons' damping isn't calculated, but taken as 0.1 eV. The transitions between bands are smeared by 0.1 eV, and their lifetimes, which would smooth peaks and dips, are left out.", "A reflectance is a flat surface's at normal incidence, and the colour is that of its mirror reflection in daylight. They and ε are means over polarisations. The film is free-standing and has that mean ε, and the sunlight is AM1.5G. The sphere is far smaller than the wavelength, and a value for a range is a mean over photon energy.", "These are the figures of the magnetic order that is given, and can change much with that order. The plasma energy and colour can be far off if the moments are false.", "The lowest plasmon is taken as the first energy at which ε₁ rises through zero with an ε₂ under 2, or under 5 if that zero is sharp. The strongest peak of energy loss can lie far higher. Over 8 eV ε₁ often grazes zero, so the plasmon can be many eV wide, and another zero could have counted. Its energy hasn't been tested against measurement.", "The remaining notes are on the crystal's structure and ground state.", "r²SCAN puts the magnetic metals Cr, Fe and Co too low in energy beside many of their compounds, so one that has been made can seem unstable, most of all where that element is among its competing phases.", "r²SCAN can give a metal moments that are too large, or that the real one lacks, and can choose the wrong order."], "structure": {"cell": {"a": 3.95, "c": 3.47}, "sites": [["Fe", "2e", 0, 0.5, 0.5], ["Rh", "1a", 0, 0, 0], ["Pt", "1c", 0.5, 0.5, 0]], "relaxed_in": "r²SCAN", "starting_structure": "a calculated one from the Alexandria database"}, "values": {"unscreened_plasma_energy_of_free_electrons_eV": 4.34, "least_unscreened_plasma_energy_over_polarisations_eV": 3.32, "polarisation_of_plasmon_and_onset": "along c", "lowest_plasmon_eV": 23.23, "interband_onset_eV": null, "reflectance_percent": {"450 nm": 67, "550 nm": 68, "633 nm": 66, "650 nm": 67}, "permittivity_at_633_nm": {"ε1": -1.6, "ε2": 44}, "interband_ε2": {"0.5 eV": 18, "0.75 eV": 33, "1 eV": 41, "1.25 eV": 43, "1.5 eV": 50, "2 eV": 43, "3 eV": 20, "5 eV": 6.3}, "plasmonic_quality_−ε1/ε2_at_633_nm": 0.04, "colour_CIELAB": {"L*": 86, "a*": -1, "b*": 0, "C*": 1}, "sunlight_absorbed_by_an_opaque_piece_percent": 35, "daylight_through_a_10_nm_film_percent": 9, "width_of_hyperbolic_range_eV": 0.01, "absorption_of_a_small_sphere_in_water_um2_per_um3": {"400 to 700 nm": 8.3, "700 to 1350 nm": 2.6}, "mean_interband_ε2_from_800_to_2500_nm": 38}, "ground_state": {"method": "r²SCAN", "program": "dft", "energy_above_hull_meV_per_atom": 13, "magnetic_order": "antiferromagnetic"}, "notes_on_the_results": {"notes": ["The free electrons' plasma energy is 4.34 eV (3.3 across c and 5.9 along c). The plasmon is given for light polarised along c, where the crystal conducts best. That polarisation's ε₁ first rises through zero at 0.91 eV, but with an ε₂ of 37 that is too damped to count as a plasmon. The lowest zero that is sharp, or has little loss, is the plasmon at 23.23 eV.", "Up to 8 eV, the mean ε₂ of the transitions between bands has a local peak of 49 at 1.6 eV. For light polarised along c, the ε₂ of the transitions between bands is already over 1 at 0.3 eV, the lowest energy that is looked at, so no onset is given. A clear window, in which it stays under 1 just above the plasmon, is looked for only where the plasmon lies under 5 eV.", "At 633 nm, by axis, ε is −5.4 + 40i across c and 6.0 + 52i along c.", "The absorption of a small sphere of it in water has no strong, clear peak between 0.5 and 5 eV, but rises to 83 μm² per μm³ by 5 eV. The sphere's plasmon needs ε₁ near −3.5 and a small ε₂.", "From 0.44 eV to 0.91 eV, ε₁ is negative for one polarisation and positive for another, and that is the widest of several such stretches. But to count as hyperbolic it has to be larger in size than ε₂ in both, and no such range is 0.05 eV wide. Within that stretch it comes nearest at 0.63 eV, where ε is 34 + 34i across c and −36 + 34i along c."]}, "run_times": {"this_property": ["r²SCAN single point with independent-particle optics (8 atoms, 810 k-points, 405-point k-mesh for the optics, 143 bands, k·p interpolation between the k-points, spin-polarised): 2.5 min on 4 vCPUs (AMD EPYC)."]}}